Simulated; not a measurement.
{"formula": "Li2PaSe3", "space_group": "Immm", "property": "relaxed structure and formation energy", "method": {"name": "r²SCAN+rVV10", "program": "dft", "known_error": "On compounds of Pa to Cm in our tests, with or without rVV10, it missed over 50 measured formation enthalpies by 0.07 to 0.08 eV per atom and 147 volumes by 2.2% on average. Its competing phases and elements may have used any of our builds. Put on one zero, their energies agreed within 0.13 meV per atom in nine of ten, but about one magnetic run in fifty ended in another state."}, "notes": ["The values with spin–orbit coupling rest on a further run, with no atom moved and the spins started along c. All the others leave it out. With Pa to Cm we haven't tested the coupling's effect on the formation energy against measurement, and it can differ much between functionals and between programs.", "The hull is built from a list of measured and predicted phases of these elements, in the same method. Most of those were relaxed by a learned potential and then loosely by DFT, which in a few left the potential's cell as it was.", "In our tests the cohesive energies of Th to Cm missed by up to 1 eV per atom.", "A label such as Se1 counts that element's sites, in the structure's order.", "The formation energy is relative to bcc Li, tetragonal Pa and trigonal Se.", "Few compounds of Pa have been made, so a missing competing phase is likelier than usual.", "A partly filled 5f shell has several states in r²SCAN, and a calculation can end in one that is up to 0.1 eV per atom above the lowest, with another gap and another ranking of the magnetic orders.", "The moments on protactinium are the spins alone, without the orbital moment, which opposes the spin and is usually as large or larger. The real moments on protactinium, and their order, may be quite different, or they may vanish.", "Protactinium has no stable isotope, so this crystal is radioactive.", "Its gap is called direct or indirect in the zone of the magnetic cell, which is twice as large as the crystal's primitive cell and folds its bands. r²SCAN puts the filled 5f levels of protactinium too high and the empty ones too low, so the real gap may be much wider than r²SCAN's.", "With spin–orbit coupling a gap in r²SCAN+rVV10 is usually too narrow, so it needn't be nearer the real one than the gap without.", "r²SCAN+rVV10 can choose the wrong magnetic order, or give one to a crystal that really has none."], "structure": {"cell": {"a": 4.101, "b": 5.675, "c": 11.802}, "sites": [["Li", "4i", 0, 0, 0.3388], ["Pa", "2a", 0, 0, 0], ["Se", "2d", 0.5, 0, 0.5], ["Se", "4j", 0.5, 0, 0.1678]], "relaxed_in": "r²SCAN+rVV10", "before_relaxation": {"source": "a calculated one, made by putting other elements into a structure from the Materials Project or the Crystallography Open Database and relaxing it with the learned potential PET-OMat", "space_group": "C2/m", "cell": {"a": 12.643, "b": 5.727, "c": 4.199, "beta": 91.43}, "sites": [["Li", "4i", 0.3629, 0, 0.4948], ["Pa", "2a", 0, 0, 0], ["Se", "2b", 0, 0.5, 0], ["Se", "4i", 0.1519, 0, 0.5117]]}}, "values": {"formation_energy_eV_per_atom": -1.538, "energy_above_hull_meV_per_atom": 0, "cohesive_energy_eV_per_atom": 4.57, "band_gap_eV": 0.72, "gap_is_direct": false, "least_direct_gap_eV": 0.76, "density_g_per_cm3": 5.83, "volume_Å3_per_atom": 22.89, "magnetic_order": "antiferromagnetic", "kind_of_order_is_decided_in_this_method": true, "net_moment_μB_per_formula_unit": 0.0, "formation_energy_with_spin_orbit_eV_per_atom": -1.535, "band_gap_with_spin_orbit_eV": 0.59, "dimensions_of_bonding": 3, "is_polar": false, "nearest_neighbours_Å": {"Li–Se": 2.8, "Pa–Se": 2.84}, "neighbours": {"Li": "6 Se (2 at 2.80, 2 at 2.84 and 2 at 2.88 Å) [LiSe₆ octahedron, angles 87 to 94°]", "Pa": "6 Se (2 at 2.84 and 4 at 2.85 Å) [PaSe₆ octahedron]", "Se1": "4 Li at 2.80 Å and 2 Pa at 2.84 Å", "Se2": "4 Li (2 at 2.84 and 2 at 2.88 Å) and 2 Pa at 2.85 Å"}, "shortest_distances_of_other_pairs_Å": {"Li–Li": 3.8, "Li–Pa": 3.98}, "lowest_mixture_of_other_formulas": [{"formula": "Li2Se", "space_group": "Fm-3m", "share_of_atoms": 0.5, "formation_energy_eV_per_atom": -1.42, "structure_is_from": "the Materials Project"}, {"formula": "PaSe2", "space_group": "Pnma", "share_of_atoms": 0.5, "formation_energy_eV_per_atom": -1.637, "structure_is_by_analogy": true}], "energy_above_that_mixture_meV_per_atom": -9}, "notes_on_the_results": {"notes": ["DFT reaches this structure both by itself and after a learned potential has taken the relaxation's first steps. No distortion of lower symmetry was looked for, except any that an order of spins or orbitals brings, so the crystal may be unstable against one.", "The crystal's relaxation began in space group C2/m with 6 atoms in the primitive cell, and ended within 0.03 Å of the higher symmetry of space group Immm.", "Through its 6 Se, Li shares edges with 7 Li and 5 Pa, and corners with 4 Li (Li–Se–Li 177 to 180°) and 2 Pa. Through its 6 Se, Pa shares edges with 10 Li and 2 Pa, and corners with 4 Li and 2 Pa (Pa–Se–Pa 180°).", "Another structure of this formula, one built by analogy with a form of Li₂NpSe₃, in space group Fddd, lies 1 meV per atom above the crystal, which counts as a tie, and has nearly the same volume.", "Spin–orbit coupling changes the gap by at most a third, and on average narrows the direct gaps by under a third of the least one, so the bands are taken not to be inverted by it."]}, "run_times": {"relaxation_and_ground_state": ["r²SCAN+rVV10 single point, 2 runs (6 atoms): 14 s (64 k-points, spin-polarised) and 19 s (320 k-points, light settings) on 4 vCPUs (Intel Xeon).", "r²SCAN+rVV10 single point, 14 runs (spin-polarised, light settings): from 7 s (6 atoms, 480 k-points) to 67 s (24 atoms, 96 k-points) on 16 vCPUs, summing to 4.9 min.", "r²SCAN+rVV10 relaxation, 8 runs (spin-polarised): from 14 s (6 atoms, 120 k-points, 9 steps) to 46 s (6 atoms, 648 k-points, 4 steps) on 16 vCPUs, summing to 3.6 min.", "r²SCAN+rVV10 single point (6 atoms, 64 k-points, spin-polarised): 75 s on 4 vCPUs (Intel Xeon).", "r²SCAN+rVV10 single point, 6 runs (spin-polarised): from 25 s (6 atoms, 280 k-points, light settings) to 71 s (12 atoms, 160 k-points, light settings) on 16 vCPUs, summing to 4.4 min.", "r²SCAN+rVV10 relaxation (6 atoms, 64 k-points, spin-polarised, 5 steps): 46 s on 16 vCPUs (Intel Xeon).", "r²SCAN+rVV10 single point with band energies, 3 runs (12 atoms, spin-polarised): from 17 s (48 k-points, bands at 14 k-points) to 69 s (180 k-points, bands at 258 k-points) on 16 vCPUs, summing to 1.7 min.", "r²SCAN+rVV10+SOC single point with band energies, 2 runs (12 atoms, 48 k-points): 26 s (with a search for the band edges over many further k-points) and 44 s (bands at 14 k-points) on 16 vCPUs.", "Together these used 4.5 vCPU-hours."]}}